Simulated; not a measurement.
{"formula": "CaAgF6", "space_group": "P-1", "property": "altermagnetism and spin splitting", "method": {"name": "r²SCAN", "program": "dft", "known_error": "Its classing of a given order agreed with a second analysis for all 137 antiferromagnets in our tests, so it is as sure as the calculated order and structure."}, "notes": ["These values belong to the calculated collinear order, which may well not be the real one, and another order would have others.", "The remaining notes are on the crystal's structure and ground state.", "r²SCAN can choose the wrong magnetic order, or give one to a crystal that really has none."], "caution": "The crystal's structure or ground state is in some doubt; see the notes after the results.", "values": {"is_altermagnet": false, "largest_spin_moment_within_a_sphere_μB": 0.35}, "structure": {"cell": {"a": 4.275, "b": 5.559, "c": 5.258, "alpha": 97.32, "beta": 101.73, "gamma": 111.82}, "sites": [["Ag", "1a", 0, 0, 0], ["Ca", "1g", 0, 0.5, 0.5], ["F", "2i", 0.2595, 0.9462, 0.7589], ["F", "2i", 0.0771, 0.7378, 0.1805], ["F", "2i", 0.38, 0.3412, 0.2926]], "relaxed_in": "r²SCAN", "starting_structure": "a calculated one from the Alexandria database"}, "ground_state": {"method": "r²SCAN", "program": "dft", "energy_above_hull_meV_per_atom": 37, "magnetic_order": "antiferromagnetic"}, "notes_on_the_results": {"notes": ["In the calculated order, spins are opposed in all of the Ag–Ag pairs at 4.27 Å and in all at 5.26 Å. The real crystal's pattern can be another.", "It isn't an altermagnet, since a translation takes one spin's atoms to the other's, which makes the two spins' bands the same at every k-point. None of the orders that were searched is one.", "The remaining notes are on the crystal's structure and ground state.", "The crystal's relaxation moved far from the starting structure.", "Without a U, the gap in r²SCAN of a compound with moments on an open d shell can be several times too narrow."]}}